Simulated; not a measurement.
{"formula": "Sr3YIrO6", "space_group": "R-3c", "property": "Mössbauer parameters", "of": {"nucleus": "193Ir"}, "method": {"name": "r²SCAN", "program": "dft", "known_error": "These runs use's own PAW data, which differ from the ground state's."}, "notes": ["Spin–orbit coupling is left out, which can move the gradients at and beside Ir. In our tests it moved some heavy elements' by next to nothing, and Bi's in Bi₂Se₃ by over half.", "The remaining notes are on the crystal's structure and ground state.", "In our tests on compounds of Rh, Ir, Pd, Pt or Au with oxygen or a halogen, the gap in r²SCAN was typically 30 to 50% narrower than HSE06's, which may itself be too wide.", "With spin–orbit coupling a gap in r²SCAN is usually too narrow, so it needn't be nearer the real one than the gap without."], "structure": {"cell": {"a": 9.774, "c": 11.408}, "sites": [["Sr", "18e", 0.369, 0, 0.25], ["Y", "6a", 0, 0, 0.25], ["Ir", "6b", 0, 0, 0], ["O", "36f", 0.0224, 0.1793, 0.3869]], "relaxed_in": "r²SCAN", "starting_structure": "a guess, made by putting other elements into another crystal's structure, and relaxing or resizing it with learned potentials"}, "values": {"sites": {"Ir": {"isomer_shift_mm_per_s": -1.72, "quadrupole_splitting_mm_per_s": 0.84, "Vzz_1e21_V_per_m2": 5.46, "asymmetry": 0, "Vzz_axis": "along c"}}}, "ground_state": {"method": "r²SCAN", "program": "dft", "energy_above_hull_meV_per_atom": 0, "magnetic_order": "none"}, "notes_on_the_results": {"notes": ["The parameters are for atoms at rest. Velocities are for the γ ray of 73 keV. The splitting has the sign of eQVzz, for the ground level's tabulated quadrupole moment Q of +751 mb (Stone, IAEA, INDC(NDS)-0833, 2021).", "By Löwdin's projections in the DFT code, Ir's d orbitals hold 7.37 electrons, and dxy + dx²−y² − (dxz + dyz)/2 − dz² is +0.15, with z along the axis of Vzz. These counts move charge from anions to cations, so they compare only between sites with like neighbours, and to about 0.03 electron. A positive imbalance makes Vzz more positive, but uneven p orbitals, which aren't counted, often outweigh it.", "The isomer shift is against Ir metal, from the density at the nucleus by a straight line that is fitted to the measured shifts of 7 sites. So few sites make the known error itself unsure, and five of them are complex ions, which we calculated in salts of our own choice."]}, "run_times": {"this_property": ["r²SCAN single point with electric field gradients (22 atoms, 128 k-points): 27 s on 4 vCPUs (Intel Xeon).", "r²SCAN single point (22 atoms, 128 k-points): 26 s on 4 vCPUs (AMD EPYC).", "Together these used 3.5 vCPU-minutes."]}}